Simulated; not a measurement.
{"formula": "KFeAlH6", "space_group": "P312", "property": "effective masses", "method": {"name": "r²SCAN without spin–orbit coupling or phonons, as the bare bands' conductivity masses, averaged over each edge's carriers at 300 K", "program": "The DFT code and BoltzTraP2 26.3.1"}, "notes": ["A carrier's mass is the harmonic mean over directions.", "The distance to the next band is the least at one k-point, among the states within 0.1 eV of the edge.", "Values are capped at 50 mₑ. A heavier mass is only rough, and the interpolation's noise can make it far too light.", "Coordinates of k are in the reciprocal axes of the conventional cell.", "The remaining notes are on the crystal's structure and ground state.", "The gap in r²SCAN is typically 20 to 30% too narrow, by our tests."], "caution": "Some of these results are doubtful; see the notes after them.", "values": {"electron_mass_mₑ": 1.5, "electron_masses_by_direction_mₑ": {"in the ab plane": 1.4, "along c": 1.8}, "electron_density_of_states_mass_mₑ": 2.4, "effective_density_of_conduction_states_at_300_K_per_cm3": 9.2e+19, "conduction_bottom_at": "near k = (0.33, 0.33, 0.42)", "distance_to_the_next_conduction_band_eV": 1.54, "hole_mass_mₑ": 12, "hole_masses_by_direction_mₑ": {"in the ab plane": 8.3, "along c": "over 50"}, "hole_density_of_states_mass_mₑ": 18, "effective_density_of_valence_states_at_300_K_per_cm3": 1.9e+21, "valence_top_at": "near k = (0.33, 0.33, 0.13)", "distance_to_the_next_valence_band_eV": 0.14}, "structure": {"cell": {"a": 4.295, "c": 5.839}, "sites": [["K", "1a", 0, 0, 0], ["Fe", "1d", "1/3", "2/3", 0.5], ["Al", "1f", "2/3", "1/3", 0.5], ["H", "6l", 0.0391, 0.3821, 0.3328]], "relaxed_in": "r²SCAN", "starting_structure": "a calculated one from the Alexandria database"}, "ground_state": {"method": "r²SCAN", "program": "dft", "energy_above_hull_meV_per_atom": 0, "magnetic_order": "none"}, "notes_on_the_results": {"notes": ["Holes, whose edge lies at a point near k = (0.33, 0.33, 0.13): 8.28 mₑ in the ab plane and 86 along c, with a harmonic mean of 11.8. Their density-of-states mass, with all bands and valleys, is 17.9 mₑ. At the edge's own wavevector, the next band lies 0.35 eV lower. Among the states within 0.1 eV of the edge, that vertical distance falls to about 0.14 eV.", "The gap of these bands, 1.77 eV, is well under HSE06's with spin–orbit coupling, 3.49, but HSE06 can overstate the gaps of such compounds, so either may be the nearer."], "on_the_method": {"known_error": "We have no test on bands as narrow as its holes', whose masses depend strongly on the functional, and whose real carriers often hop as small polarons."}}, "run_times": {"this_property": ["r²SCAN single point with band energies, 4 runs (9 atoms, 108 k-points): from 6 s (bands at 2 k-points) to 10 s (bands at 80 k-points) on 4 vCPUs, summing to 32 s.", "r²SCAN single point with band energies, 2 runs (9 atoms, 108 k-points, bands at 320 k-points): 9 to 15 s each on 16 vCPUs (Intel Xeon).", "BoltzTraP2, band interpolation and Boltzmann transport (9 atoms, 4 bands, 353 irreducible k-points): 10 s on 4 vCPUs (AMD EPYC).", "Together these used 9.2 vCPU-minutes."]}}